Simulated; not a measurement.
{"fragment": "MoO2(acac)2", "formula": "MoC10H14O6", "covered_by": "O*, 16 in the cell, or 9.1 a nm²", "abbreviations": {"acac": "acetylacetonate, C5H7O2"}, "face": "Mo(110)", "about": "Part of a network of reactions for the thermal atomic layer deposition of Mo on itself. The slab was cut from the crystal at rev-vdW-DF2's lattice (a = 3.149 Å), and is 6.7 Å thick, with its lowest 50% of atoms held. In rev-vdW-DF2's tests of this slab with Cl, CO and an adatom, a finer k-mesh than the energies' moved an energy of adsorption by up to 0.03 eV (1.5%), a wider cell (where the site was the same) by 0.02 eV (0.8%), and more held layers by 0.02 eV (0.9%), where the percentages are of those energies' mean size. ", "method": "Plane-wave PAW DFT in our DFT code. rev-vdW-DF2 made the structures and vibrations, from starts that learned potentials proposed, and r²SCAN+rVV10, optB88-vdW and RPBE are single points on those structures. optB88-vdW is close kin to rev-vdW-DF2, so their agreement shows little. RPBE has no dispersion, so it binds large fragments too weakly, to the slab and to each other. A star marks what is adsorbed. Energies are electronic, with no zero-point energy unless they say so. PET-MAD ran with D3 dispersion. The slab is Mo100, with its lowest 50 atoms held, in a cell of 1.75 nm² by 25 Å, with a dipole correction. Its k-mesh is 2×2 shifted for structures and 3×3 for energies, which are extrapolated from a Gaussian smearing of 0.2 eV. Each energy had a search for lower electronic states. rev-vdW-DF2's also tested for a magnet, and the other methods have spin only where it found one. In a bond or a structure the slab's atoms are marked (s) and the layer's (l), and z is from the slab's highest atom under the layer alone. Atoms count as bonded within 1.22 times the sum of their covalent radii plus 0.1 Å, and hollows of different stacking aren't told apart. Wavenumbers are with the slab held still, so by the reduced mass the stretch of a bond to one of its atoms is too low, by up to about half where that atom is much the lighter. The layer is held still too, so the stretch of a heavy atom's bond to one of its light atoms can be several times too low. The layer's copies are spectators, and whatever the equation names is added to them. Every structure has that same count, which stay whole on the slab but are arranged anew, and its energy is taken against the layer alone, as its own search arranged it, which needn't be the lowest way. What is added can squeeze the spectators into the rest of a small cell, which can cost more than on a wide face at this coverage. Only a metal atom that is added, bare or in a complex, may bond to spectators, and not if one of its ligands is their like. Any other bond to one counts as another species, and so as another step. Whether such a layer would form, or last at a process's temperature, isn't tested here.", "the_layer_alone_in_rev-vdW-DF2": {"copies_by_their_bonds": {"O to 3 Mo": 15, "O to 4 Mo": 1}}, "known_errors": ["Against 9 binding energies of H, O and small molecules on Ru, Rh and Ir, derived from measurements, the mean absolute error was 0.33 eV (29% of the mean size) in rev-vdW-DF2, 0.49 (43%) in r²SCAN+rVV10, 0.33 (29%) in optB88-vdW and 0.29 (25%) in RPBE. In rev-vdW-DF2, all of them were too strong. RPBE's error is mostly that of NH₃ and two alkanes, which it binds too weakly or not at all. In rev-vdW-DF2, 7 differences between them of over 0.2 eV (0.61 on average) were 25% off, and 100% had the right sign. So rev-vdW-DF2 missed our pass mark (0.2 eV and 25%, with differences under 50% off and 85% right in sign). Trends between faces are barely tested. No measured case had a halogen, a precursor or a large ligand, or was on Mo or a compound.", "In all 26 whole reactions that were checked against tabulated enthalpies (of metal halides, carbonyls and RuO₄), all four methods put the way from the gaseous precursor to the film too far uphill, by a mean 1.6 to 1.9 eV a molecule (47% to 57% of the mean size). Their spread doesn't show this error, and how it's shared among the steps is unknown.", "That check is of clean faces. Among spectators only two values were checked, water's binding among O on Ru and CO's barrier to burning among O on Rh (with 0.44 of a layer, against the measured 0.5), and the mean absolute error was 0.18 eV (20% of the mean size) in rev-vdW-DF2, 0.33 (37%) in r²SCAN+rVV10, 0.18 (21%) in optB88-vdW and 0.27 (30%) in RPBE. These are too few for a pass.", "A lower arrangement may exist. A fragment that is no step's reactant has seldom had such a start.", "Of 161 random states and tops on covered faces, a search twice as long from another seed found one lower by over 0.1 eV for 29 (18%), by 1.12 eV at most, and only a higher one for 25. It found one for 1 of the 2 that had none.", "In 14 random cases with no spin in the narrower cells, VASP's r²SCAN+rVV10 gave the saddles' heights over their two ends within 0.008 eV of this program's on average (1.0% of their mean size), and 0.04 eV at worst."], "search": "The learned potential PET-MAD relaxed 56 starts, and then 32 changes to the lowest. The starts brought the free molecule down onto the layer or into a hole in it, or took its poses from the clean face, so a lower form may lie behind a barrier. Some were set aside, as it broke up (1 start). Another learned potential relaxed the lowest again. DFT relaxed 4 of the proposed structures.", "reaction": "MoO2(acac)2(g) → MoO2(acac)2*", "its_energy_eV": {"covered": {"rev-vdW-DF2": -5.11, "r²SCAN+rVV10": -5.72, "optB88-vdW": -5.05, "RPBE": -1.32, "range": "4.40 eV, 102% of their mean size (0.67 eV without RPBE)", "signs": "agree"}, "clean": {"rev-vdW-DF2": -6.0, "r²SCAN+rVV10": -6.67, "optB88-vdW": -5.95, "RPBE": -2.74}}, "rise_from_the_clean_face_eV": {"r²SCAN+rVV10": 0.94, "optB88-vdW": 0.9, "RPBE": 1.42, "signs": "agree"}, "entrance": "PET-MAD pressed the molecule through the layer onto the slab and lifted it off in several ways, and DFT relaxed only the highest point of the lowest one or two, with the height of its centre held and springs that keep its bonds from stretching far, which can raise it. A point whose layer then moved by over 0.8 Å is passed over, so the easiest way in may be lower. It lay 3.0 Å from the slab, and at -0.34 eV against the free molecule in rev-vdW-DF2. So no clear barrier over the gas was seen, but the potential may hide one further in.", "in_rev-vdW-DF2": {"bonded": "Mo to 4 Mo; C to 3 Mo; C to 2 Mo; O to 1 Mo; O to 3 Mo (×2)", "bonded_on_the_clean_face": "Mo to 4 Mo; C to 1 Mo (×2); C to 3 Mo; H to 1 Mo; O to 1 Mo; O to 3 Mo (×2)", "bonds_to_the_slab_Å": {"Mo1–Mo(s)": [2.58, 2.96, 3.06, 3.18], "C8–Mo(s)": [2.56, 2.58, 2.68], "C10–Mo(s)": [2.28, 2.67], "O15–Mo(s)": [2.03], "O30–Mo(s)": [2.05, 2.08, 2.16], "O31–Mo(s)": [2.08, 2.08, 2.13]}, "own_bonds_Å": {"C2–C6": 1.5, "Mo1–O7": 2.06, "C6–O7": 1.28, "C6–C8": 1.45, "C8–C10": 1.52, "C10–C11": 1.51, "Mo1–O15": 2.11, "C10–O15": 1.42, "C16–C20": 1.5, "Mo1–O21": 2.03, "C20–O21": 1.3, "C20–C22": 1.4, "C22–C24": 1.4, "C24–C25": 1.5, "Mo1–O29": 2.05, "C24–O29": 1.29, "Mo1–O30": 2.12, "Mo1–O31": 2.11}, "bader_charge_e": -1.97, "bader_charges_e": {"Mo1": 1.77, "C2": 0.01, "C6": 0.75, "O7": -1.1, "C8": -0.35, "C10": 0.25, "C11": 0.03, "O15": -1.06, "C16": 0.02, "C20": 0.72, "O21": -1.1, "C22": -0.02, "C24": 0.72, "C25": 0.01, "O29": -1.1, "O30": -1.08, "O31": -1.09}, "work_function_eV": {"the_layer_alone": 5.62, "with_it": 4.72}, "wavenumbers_cm-1": "44 60 65 86 95 99 102 105 122 148 160 173 184 194 204 219 224 243 255 258 280 289 311 311 385 402 415 425 436 438 448 470 473 501 526 534 536 559 584 591 637 659 671 774 784 831 921 933 936 956 988 1000 1004 1010 1010 1019 1025 1060 1114 1173 1179 1272 1308 1337 1341 1343 1344 1352 1404 1410 1415 1416 1418 1424 1430 1431 1444 1506 1523 2922 2927 2938 2940 2946 2996 2999 3007 3009 3038 3052 3056 3057 3122", "to_the_nearest_spectators_Å": ["H9–O(l) 2.03", "H26–O(l) 2.33", "O30–O(l) 2.71"], "structure_Å": "Mo1 0.00 0.00 2.03; C2 3.59 -1.78 3.41; H3 3.65 -1.62 4.50; H4 3.11 -2.77 3.26; H5 4.60 -1.79 2.99; C6 2.73 -0.71 2.82; O7 1.53 -0.63 3.26; C8 3.27 0.28 1.92; H9 4.36 0.31 2.09; C10 2.68 1.68 1.96; C11 3.11 2.55 3.13; H12 2.68 2.13 4.06; H13 4.20 2.59 3.21; H14 2.73 3.57 3.00; O15 1.27 1.68 1.88; C16 -2.53 2.57 4.38; H17 -1.73 3.17 4.83; H18 -3.35 2.43 5.09; H19 -2.91 3.13 3.51; C20 -1.98 1.27 3.89; O21 -0.85 1.36 3.27; C22 -2.65 0.06 4.11; H23 -3.59 0.10 4.66; C24 -2.14 -1.20 3.78; C25 -2.84 -2.45 4.22; H26 -3.35 -2.88 3.34; H27 -3.58 -2.25 5.00; H28 -2.11 -3.18 4.57; O29 -1.06 -1.40 3.09; O30 -1.90 0.03 1.09; O31 0.61 -1.79 1.09; Mo(s) 1.02 1.75 -0.13; Mo(s) 2.07 -0.84 -0.06; Mo(s) -1.60 1.67 -0.15; Mo(s) -0.71 -0.93 -0.27; Mo(s) 3.72 1.86 -0.06; Mo(s) 4.67 -0.70 -0.14; Mo(s) -3.44 -0.92 -0.11; Mo(s) 0.20 -3.45 -0.18; O(l) 6.10 0.13 1.06; O(l) -3.79 -2.57 1.07; O(l) -2.88 2.56 1.09"}, "doubts": ["Some of these results are doubtful; see the notes after them."], "notes_on_the_results": {"doubts": ["In rev-vdW-DF2 1 of 4 starts of MoO2(acac)2* on the clean face didn't stay as they were. The lowest of those became MoO(acac)2* + O*, 0.04 eV below the given state, which may be short-lived."]}, "run_times": ["a search for a fragment's layers with the learned potential PET-MAD (137 atoms): 3,365 s on 16 vCPUs (AMD EPYC).", "anneals by molecular dynamics, and relaxations with a learned potential, and not DFT (116 atoms): 121 s on one shared H100.", "relaxations with a learned potential, and not DFT, 2 runs (116 to 147 atoms): 2 to 3 s each on one shared H100.", "rev-vdW-DF2 relaxation of a slab in our DFT code, 8 runs (116 to 147 atoms): 97 to 2,979 s each on 16 vCPUs (AMD EPYC, Intel Xeon).", "rev-vdW-DF2 single point on a slab in our DFT code, with a search for lower electronic states, 4 runs (116 atoms): 46 to 705 s each on 16 vCPUs (AMD EPYC).", "a search for a fragment's poses with the learned potential PET-MAD (131 atoms): 2,301 s on 16 vCPUs (AMD EPYC).", "a search for a fragment's poses among spectators with the learned potential PET-MAD (147 atoms): 2,351 s on 16 vCPUs (Intel Xeon).", "r²SCAN+rVV10 single point on a slab in our DFT code, with a search for lower electronic states, 4 runs (116 to 147 atoms): 399 to 940 s each on 16 vCPUs (AMD EPYC, Intel Xeon).", "optB88-vdW single point on a slab in our DFT code, with a search for lower electronic states, 4 runs (116 to 147 atoms): 96 to 418 s each on 16 vCPUs (AMD EPYC, Intel Xeon).", "RPBE single point on a slab in our DFT code, with a search for lower electronic states, 4 runs (116 to 147 atoms): 96 to 300 s each on 16 vCPUs (AMD EPYC, Intel Xeon).", "a run of our DFT code that needed more memory, 4 runs (116 to 147 atoms): 295 to 506 s each on 16 vCPUs (AMD EPYC, Intel Xeon).", "rev-vdW-DF2 single point on a slab in our DFT code, with a search for lower electronic states, 4 runs (116 to 147 atoms): 346 to 808 s each on 32 vCPUs (AMD EPYC, Intel Xeon).", "rev-vdW-DF2 force constants of an adsorbate by finite differences in our DFT code, 6 runs (147 atoms): 987 to 3,643 s each on 16 vCPUs (AMD EPYC, Intel Xeon).", "rev-vdW-DF2 relaxation with a molecule's height held in our DFT code, with the learned potential PET-MAD choosing the steps, 2 runs (147 atoms): 633 to 654 s each on 16 vCPUs (AMD EPYC)."]}